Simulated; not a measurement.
{"formula": "Sc2GeTe4", "space_group": "C2/m", "property": "point defect", "of": {"defect": "Zr on Sc's site"}, "method": {"name": "HSE06 supercell at one k-point, with the atoms held where r²SCAN+rVV10 left them after a search in PBEsol, and corrected for its size", "program": "VASP 6.6.1, with our DFT code for the band gap and the permittivities, and pydefect 0.10.1 for the correction"}, "notes": ["Charges from +1 to −3 were calculated, in a supercell of 56 atoms whose images lie 11.0 Å apart. There, at one mean-value k-point, away from Γ, VASP relaxed 21 defect structures with PBEsol, and then, with r²SCAN+rVV10, the best at each charge that the defect held. A relaxation stops, often at its first step in the second functional, once it is predicted to gain under 4 meV more in the first or 8 meV in the second, and that gain is counted. One that runs out of steps may have up to 50 meV left. The size correction (after Kumagai and Oba) uses a static permittivity of 24 to 72 by axis.", "Where Zr has a partly filled d or f shell, its levels are less sure, since its structures and spins come from semilocal functionals, and a hybrid too can misplace such a shell.", "Only the nearest neighbours are listed, so longer bonds may be left out.", "A shallow level's depth isn't the hybrid's own, since the model takes its mass and permittivity from the study in r²SCAN.", "The remaining notes are on the crystal's structure and ground state.", "With spin–orbit coupling a gap in r²SCAN+rVV10 is usually too narrow, so it needn't be nearer the real one than the gap without."], "caution": "The crystal's structure or ground state is in some doubt; see the notes after the results.", "values": {"host_band_gap_eV": 0.8, "stable_charges": [1, 0], "transition_levels": [{"charges": "+1/0", "above_valence_band_eV": 0.8, "below_conduction_band_eV": 0.0, "kind": "shallow donor"}]}, "structure": {"cell": {"a": 15.418, "b": 4.139, "c": 7.21, "beta": 116.27}, "sites": [["Sc", "4i", 0.2596, 0, 0.2782], ["Ge", "2a", 0, 0, 0], ["Te", "4i", 0.1211, 0, 0.4554], ["Te", "4i", 0.3653, 0, 0.0242]], "relaxed_in": "r²SCAN+rVV10", "starting_structure": "a calculated one from the Alexandria database"}, "ground_state": {"method": "r²SCAN+rVV10", "program": "our DFT code", "energy_above_hull_meV_per_atom": 52, "magnetic_order": "none"}, "notes_on_the_results": {"notes": ["VASP then ran HSE06 on four of the defect's structures and on the perfect cell, with the atoms held. Those are the states that were stable in r²SCAN or might become so, with any other spin that lay lowest in PBEsol but that neither of the two could hold, and the hybrid hasn't tested any other charge. The valence-band top is the perfect cell's highest level, moved by r²SCAN's step from its k-point to the true top, and the gap of 0.8 eV is HSE06's by our DFT code. These values leave out spin–orbit coupling, which narrows the ground state's gap by 0.12 eV.", "As the Fermi level rises through the gap, the defect's charge goes from +1 to 0. (+1/0) is shallow: no deeper state of its electron was found, and a hydrogen-like model with a calculated band mass of 0.32 free-electron masses binds it by under 0.01 eV. No negative state was found to be stable in the gap (though the crossing (+1/−1) lies only 0.15 eV inside the conduction band).", "Counting from the valence-band top, the study from r²SCAN+rVV10's energies, in the same gap, has (+1/0) at 0.76 eV.", "At a charge of +1, it has 6 Te at 2.84 to 3.02 Å, where Sc had 6 Te at 2.87 to 3.00 Å.", "The remaining notes are on the crystal's structure and ground state.", "In r²SCAN+rVV10, a gap as narrow as this crystal's is often half the real one, or less."], "on_the_method": {"known_error": "Twenty donors' levels were 0.13 eV from measured ones on average, but the eight deeper than 0.1 eV were 0.3 off and the worst 1.2."}}, "run_times": {"this_property": ["Our DFT code, r²SCAN single point, 2 runs (7 atoms): 8 s (48 k-points) and 14 s (200 k-points) on 4 vCPUs.", "Our DFT code, r²SCAN single point with band energies, 3 runs (7 atoms, 135 k-points): from 15 s (bands at 205 k-points) to 39 s (bands at 52 k-points) on 4 vCPUs, summing to 74 s.", "Our DFT code, HSE06 single point with band energies (7 atoms, 80 k-points, bands at 5 k-points): 1.9 min on 16 vCPUs (AMD EPYC).", "Our DFT code, r²SCAN single point with band energies (7 atoms, 108 k-points, bands at 4 k-points): 11 s on 4 vCPUs (AMD EPYC).", "Our DFT code, r²SCAN DFPT Γ-point phonons, permittivity and Born charges with their ground state (7 atoms, 135 k-points, 525-point k-mesh for the density and further k-points of its own for the field's response): 1.7 min on 16 vCPUs (Intel Xeon).", "pydefect, finite-size charge corrections, 26 runs: 2 to 3 s each on 4 vCPUs (AMD EPYC), summing to 57 s.", "Its runs, timed or not, include those on the perfect crystal, and the semilocal search for the defect's structures."]}}